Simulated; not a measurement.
{"formula": "KYbSiS4", "space_group": "P2_1", "property": "the gap and the moments in a hybrid functional", "method": {"name": "a hybrid functional, starting from the crystal as relaxed in r²SCAN", "program": "dft", "settings": {"hybrid": "B3LYP"}, "run_in": "B3LYP", "as_run": ["The DFT code calculated the crystal as relaxed in r²SCAN, with no atom moved and in its magnetic order, in B3LYP, which has 20% exact exchange at every range, with parameters fitted to molecules."], "in_general": "Bands and any moments are made self-consistent in the hybrid from the ground state's magnetic order, with atoms held and without spin–orbit coupling. The less a crystal screens, the more exact exchange it needs. In our tests against 125 nonmagnetic solids' measured gaps, HSE06 was mostly nearer where PBE0 gave under 5 eV, which averaged 0.5 too wide. PBE0 was nearer above. Beyond 6.5 eV both fell short. The DFT code gives the levels and the moments, and our own scripts find the band edges among them."}, "notes": ["The DFT code calculated the crystal as relaxed in r²SCAN, with no atom moved and in its magnetic order, in B3LYP, which has 20% exact exchange at every range, with parameters fitted to molecules."], "values": {"band_gap_by_B3LYP_in_eV": 1.83}, "structure": {"cell": {"a": 6.398, "b": 6.619, "c": 8.54, "beta": 107.35}, "sites": [["K", "2a", 0.2347, 0, 0.4359], ["Yb", "2a", 0.2658, 0.97, 0.947], ["Si", "2a", 0.2797, 0.5182, 0.1737], ["S", "2a", 0.0735, 0.5758, 0.9329], ["S", "2a", 0.0827, 0.5195, 0.3313], ["S", "2a", 0.4779, 0.2479, 0.7804], ["S", "2a", 0.4717, 0.2515, 0.1973]], "relaxed_in": "r²SCAN", "starting_structure": "a measured one from the Crystallography Open Database"}, "notes_on_the_results": {"notes": ["Band gap (B3LYP): 1.83 eV, indirect. The least direct gap is 1.85 eV. That is in the zone of the magnetic cell, which is twice as large as the crystal's primitive cell and folds its bands. r²SCAN's own gap is 0.26 eV, and direct.", "Moments in B3LYP: Yb 0.90 (0.71 before) μB, with a net moment of 0.00 μB per formula unit."]}, "run_times": {"this_calculation": ["B3LYP single point (28 atoms, 12 k-points, spin-polarised): 12 min on 32 vCPUs (AMD EPYC).", "B3LYP single point with band energies, 2 runs (28 atoms, 12 k-points, spin-polarised): 15 min (bands at 5 k-points) and 17 min (bands at 7 k-points) on 32 vCPUs (AMD EPYC).", "Together these used 23 vCPU-hours."]}}